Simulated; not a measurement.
{"formula": "Cu4Au2Al", "space_group": "I4/mmm", "property": "optical response and colour of a metal", "method": {"name": "r²SCAN", "program": "dft", "known_error": "In our tests on 21 metals, its reflectance near 633 nm missed the measured one by 4 percentage points in the median, but by 19 to 28 in copper, TiN and AuAl₂, and in an earlier test by 38 in VN."}, "notes": ["The spectrum is that of independent particles, without local fields or spin–orbit coupling. The free electrons' damping isn't calculated, but taken as 0.1 eV. The transitions between bands are smeared by 0.1 eV, and their lifetimes, which would smooth peaks and dips, are left out.", "A reflectance is a flat surface's at normal incidence, and the colour is that of its mirror reflection in daylight. They and ε are means over polarisations. The film is free-standing and has that mean ε, and the sunlight is AM1.5G. The sphere is far smaller than the wavelength, and a value for a range is a mean over photon energy.", "r²SCAN puts the filled d bands of Cu and Au too high, so any transitions from them begin too low, in a true metal by some tenths of an eV.", "The lowest plasmon is taken as the first energy at which ε₁ rises through zero with an ε₂ under 2, or under 5 if that zero is sharp."], "structure": {"cell": {"a": 5.189, "c": 7.642}, "sites": [["Cu", "8f", 0.25, 0.25, 0.25], ["Au", "4c", 0, 0.5, 0], ["Al", "2a", 0, 0, 0]], "relaxed_in": "r²SCAN", "starting_structure": "a calculated one from the Alexandria database"}, "values": {"unscreened_plasma_energy_of_free_electrons_eV": 6.34, "least_unscreened_plasma_energy_over_polarisations_eV": 5.95, "polarisation_of_plasmon_and_onset": "none, as they are those of the mean ε", "lowest_plasmon_eV": null, "interband_onset_eV": null, "reflectance_percent": {"450 nm": 51, "550 nm": 61, "633 nm": 71, "650 nm": 73}, "permittivity_at_633_nm": {"ε1": -11, "ε2": 9.8}, "interband_ε2": {"0.5 eV": 79, "0.75 eV": 58, "1 eV": 44, "1.25 eV": 25, "1.5 eV": 14, "2 eV": 9.2, "3 eV": 8.9, "5 eV": 5.9}, "plasmonic_quality_−ε1/ε2_at_633_nm": 1.1, "colour_CIELAB": {"L*": 82, "a*": 4, "b*": 9, "C*": 10}, "sunlight_absorbed_by_an_opaque_piece_percent": 27, "daylight_through_a_10_nm_film_percent": 38, "width_of_hyperbolic_range_eV": 0.0, "absorption_of_a_small_sphere_in_water_um2_per_um3": {"400 to 700 nm": 25, "700 to 1350 nm": 2.8}, "mean_interband_ε2_from_800_to_2500_nm": 42}, "ground_state": {"method": "r²SCAN", "program": "dft", "energy_above_hull_meV_per_atom": 65, "magnetic_order": "none"}, "notes_on_the_results": {"notes": ["The free electrons' plasma energy is 6.34 eV (6.5 across c and 6.0 along c). The mean ε₁ first rises through zero at 9.44 eV, but with an ε₂ of 2.1 that is too damped to count as a plasmon. With such a loss a zero counts only if its width is under a fifth of its energy, and this one's width is 8.47 eV. The mean ε has no plasmon up to 21 eV.", "The mean ε₂ of the transitions between bands is already over 1 at 0.3 eV, the lowest energy that is looked at, so no onset is given.", "The absorption of a small sphere of it in water has no strong, clear peak between 0.5 and 5 eV, but rises to 83 μm² per μm³ by 5 eV. The sphere's plasmon needs ε₁ near −3.5 and a small ε₂."]}, "run_times": {"this_property": ["r²SCAN single point with independent-particle optics (7 atoms, 600 k-points, 92 bands, k·p interpolation between the k-points): 66 s on 4 vCPUs (Intel Xeon)."]}}